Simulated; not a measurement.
{"formula": "NbIrB3", "space_group": "Cmcm", "property": "Bader charges", "method": {"name": "r²SCAN, with Bader's analysis of the density", "program": "our DFT code", "known_error": "In our tests on over 100 crystals, our DFT code's and VASP's mean charges of an element differed by 0.01 e in the median, and by about 0.3 e at most, in perchlorates, where our DFT code's match a calculation with all the electrons."}, "notes": ["Sites are numbered by element in the order of the structure's list, and are given only where an element's atoms differ by 0.05 e or more.", "A Bader charge is not an oxidation state: in a salt it's usually smaller, and in an alloy it also counts how the atoms share the space.", "Our own script averages the atoms' charges, and gives any maximum of the density on a bond between two like atoms of a non-metal or metalloid to those atoms.", "Electrons between the atoms, as in an electride, count as an atom's unless the density has a maximum there.", "The values leave out spin–orbit coupling."], "values": {"mean_charges_e": {"Nb": 1.48, "Ir": -0.28, "B": -0.4}, "charges_of_unlike_sites_e": {"B1": -0.4, "B2": -0.74, "B3": -0.06}, "mean_basin_volumes_Å3": {"Nb": 11.2, "Ir": 14.5, "B": 7.4}}, "structure": {"cell": {"a": 3.309, "b": 18.276, "c": 3.17}, "sites": [["Nb", "4c", 0, 0.0734, 0.25], ["Ir", "4c", 0, 0.7969, 0.25], ["B", "4c", 0, 0.376, 0.25], ["B", "4c", 0, 0.4752, 0.25], ["B", "4c", 0, 0.6779, 0.25]], "relaxed_in": "r²SCAN", "starting_structure": "a calculated one from the Alexandria database"}, "ground_state": {"method": "r²SCAN", "program": "our DFT code", "energy_above_hull_meV_per_atom": 47, "magnetic_order": "none"}, "run_times": {"this_property": ["Our DFT code, r²SCAN single point with Bader charges (10 atoms, 880 k-points): 36 s on 4 vCPUs (AMD EPYC)."]}}